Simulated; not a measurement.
{"formula": "RbTl2InCl6", "space_group": "R-3", "property": "Bader charges", "method": {"name": "r²SCAN+rVV10, with Bader's analysis of the density", "program": "our DFT code", "known_error": "In our tests on over 100 crystals, our DFT code's and VASP's mean charges of an element differed by 0.01 e in the median, and by about 0.3 e at most, in perchlorates, where our DFT code's match a calculation with all the electrons."}, "notes": ["A Bader charge is not an oxidation state: in a salt it's usually smaller, and in an alloy it also counts how the atoms share the space.", "Our own script averages the atoms' charges, and gives any maximum of the density on a bond between two like atoms of a non-metal or metalloid to those atoms.", "The values leave out spin–orbit coupling.", "The remaining notes are on the crystal's structure and ground state.", "Without spin–orbit coupling, the gap in r²SCAN+rVV10 of a halide of Tl or Pb is typically about 10% too narrow."], "values": {"mean_charges_e": {"Rb": 0.87, "Tl": 0.76, "In": 1.76, "Cl": -0.69}, "mean_basin_volumes_Å3": {"Rb": 27.9, "Tl": 35.1, "In": 13.3, "Cl": 32.5}}, "structure": {"cell": {"a": 8.035, "c": 16.761}, "sites": [["Rb", "3a", 0, 0, 0], ["Tl", "6c", 0, 0, 0.2647], ["In", "3b", 0, 0, 0.5], ["Cl", "18f", 0.0329, 0.27, 0.5877]], "relaxed_in": "r²SCAN+rVV10", "starting_structure": "a calculated one from the Alexandria database"}, "ground_state": {"method": "r²SCAN+rVV10", "program": "our DFT code", "energy_above_hull_meV_per_atom": 43, "magnetic_order": "none"}, "notes_on_the_results": {"notes": ["The remaining notes are on the crystal's structure and ground state.", "The crystal's relaxation began in space group R3 with 10 atoms in the primitive cell, and ended within 0.03 Å of the higher symmetry of space group R-3."]}, "run_times": {"this_property": ["Our DFT code, r²SCAN+rVV10 single point with Bader charges (10 atoms, 5×5×5 k-mesh): 32 s on 4 vCPUs (Intel Xeon)."]}}